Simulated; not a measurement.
{"material": "amorphous SiO₂/largely crystalline HfO₂ with an oxide layer of 50% Ba and 50% Y", "family": "dipole layers between amorphous silica and largely crystalline hafnia", "design": {"dopant": "Y", "codopant": "Ba", "share": 50}, "added_cations_1e14_per_cm2": {"Ba": 3.63, "Y": 3.63}, "method": "Learned potentials made this structure. NEP89 quenched the two films, and PET-MAD relaxed them, and then, with every mass set to 25 u, melted the middle of the stack at 5000 K, held it at 3200 K for 4.5 ps, cooled it to 1400 K in 9 ps and then to 100 K, and relaxed it. r²SCAN at 500 eV (PAW, Γ point, dipole correction) then relaxed it for up to 12 steps, towards 0.12 eV/Å. Atoms tagged 0 stayed where the potentials put them, and those tagged 2 moved as one body. The undoped stacks' and crystalline oxides' values were calculated beforehand in the DFT code, with the same PAW files. A threshold shift is the vacuum step of a blank, which is the same stack with a layer of HfO₂, less this stack's.", "check_against_measurements": "This method missed its check: for six elements, differences between mean shifts were 0.32 V off, where 0.25 was allowed and predicting no change gives 0.44. That supports a large change's direction, and not its size. The other quantities are unchecked. No measured shift was compared for Ba. Measured with Y alone, in other stacks: −0.14 V for 0.1 nm of its oxide, and −0.22 V for 0.7 nm (Zheng et al., IEEE Transactions on Electron Devices, 2022).", "limits": "There is no silicon channel, gate metal or fixed charge, and the layer was put at the interface by hand. The potentials have no explicit long-range electrostatics. PET-MAD's energies favour large dipoles more than r²SCAN's do, so it probably exaggerates differences between layers. The slab's free faces can set its gap. The melt's height is fixed by an assumed volume for each oxide, which the added thickness mostly repeats.", "note": "This is one small glass. Its step scatters from glass to glass by 0.6 to 1.2 V, depending on the layer, so only the mean of many is a prediction. A state's shares are as the DFT code divides it among the atoms, and another division would give other shares.", "zero_of_the_shifts": "The blank only adds HfO₂ to HfO₂, which should shift nothing, yet its vacuum step lies 0.26 ± 0.05 V from that of the stack with no layer, for an unknown cause. So the zero of these shifts is unsure by about that much, and those from the blank were mostly more negative than the measured ones.", "threshold_shift_of_all_cells_V": {"mean": -1.091, "standard_error": 0.063, "cells": 128, "mean_from_the_stack_with_no_layer": -0.827}, "r2SCAN": {"vacuum_step_hafnia_less_silica_eV": 0.001, "slab_gap_eV": 4.084, "highest_filled_state_shares": {"O": 0.95, "Si": 0.0, "Hf": 0.05, "Ba": 0.0, "Y": 0.0}, "lowest_empty_state_shares": {"O": 0.62, "Si": 0.17, "Hf": 0.14, "Ba": 0.03, "Y": 0.03}, "threshold_shift_V": -1.23, "largest_force_left_eV_per_angstrom": 0.114, "dopants": {"Ba": {"effective_coordination_number": 6.13, "oxygen_bond_angstrom": 2.742, "share_of_its_oxygens_on_Si": 0.55, "share_of_its_oxygens_on_Hf": 0.45}, "Y": {"effective_coordination_number": 5.72, "oxygen_bond_angstrom": 2.297, "share_of_its_oxygens_on_Si": 0.5, "share_of_its_oxygens_on_Hf": 0.59}}, "Si_O_Si_bridges": 42, "oxygens_on_one_Si": 12, "O_O_bonds": 0}, "structure_from_the_learned_potentials": {"cell_angstrom": [10.5, 10.5, 29.0], "elements": "O Si O O Si Si O O O O O Si O Si O Si O O Si O O O O Si Si O Si O Si O Si O O O Si Si O O Si O O O Si O Si O Si Si Si O O O Si Si O O O Si O O O O O O O Si O O O O O O O O O Hf Hf O O O O O O O O Hf O O O O O O O Hf O O O O O O Hf Hf O O O O Hf O Hf Hf O O O Hf Hf O O O O Hf O O O Hf O Hf O O O Hf Hf Hf O Hf O Hf O Hf Hf Hf Hf O O Hf Ba O O O O Y O Ba Y Y O Y O Ba Ba O O O", "tags": "100000110010011000101101101111001010101110010001001100001110001000001010212211122222122112221212211112211111122111121221112122222222221111221111111111111111111111", "positions_angstrom": [[8.589, 9.172, 9.856], [5.124, 1.172, 6.481], [5.323, 3.706, 8.819], [8.865, 1.651, 6.184], [7.66, 2.62, 6.703], [10.136, 1.412, 7.154], [7.725, 2.112, 12.513], [3.793, 0.48, 10.665], [8.237, 4.099, 6.45], [4.528, 6.225, 8.825], [10.139, 10.256, 12.437], [8.641, 9.618, 8.311], [7.549, 8.554, 5.459], [2.898, 3.612, 14.418], [5.354, 3.448, 12.058], [0.167, 6.698, 8.845], [8.772, 8.165, 7.609], [3.753, 8.69, 9.286], [2.933, 10.043, 9.719], [9.89, 0.076, 8.033], [8.38, 4.249, 9.9], [3.538, 4.486, 10.4], [0.75, 8.021, 8.049], [7.435, 8.704, 10.907], [1.049, 9.511, 12.168], [2.434, 0.303, 8.345], [7.638, 1.214, 11.178], [7.248, 10.2, 11.643], [4.29, 4.677, 11.912], [5.057, 5.986, 12.396], [5.025, 7.752, 8.87], [9.002, 6.321, 5.641], [6.3, 1.678, 10.437], [10.246, 2.674, 8.183], [1.902, 0.688, 14.594], [6.013, 2.256, 9.016], [0.048, 3.78, 10.587], [3.163, 4.462, 7.422], [9.42, 2.992, 9.601], [9.004, 5.255, 12.368], [5.648, 1.353, 13.664], [3.552, 1.296, 6.101], [1.809, 5.321, 7.12], [1.372, 8.034, 12.575], [9.44, 5.14, 6.669], [1.423, 5.681, 8.672], [2.34, 0.419, 6.735], [9.468, 5.076, 10.876], [8.935, 7.883, 6.0], [7.305, 10.165, 7.586], [1.539, 9.79, 10.587], [0.471, 0.163, 15.161], [4.047, 4.688, 8.814], [1.264, 8.144, 6.5], [5.156, 1.198, 8.119], [0.493, 4.634, 6.399], [6.156, 8.169, 9.999], [6.289, 2.732, 13.191], [8.973, 1.576, 10.305], [9.471, 5.82, 8.146], [0.996, 1.225, 6.329], [10.416, 8.448, 5.596], [7.598, 7.733, 12.137], [2.024, 6.709, 6.253], [6.22, 2.295, 5.991], [6.49, 9.203, 6.538], [7.465, 2.416, 8.307], [5.609, 8.139, 7.394], [10.142, 6.515, 10.379], [2.268, 9.375, 6.212], [2.961, 4.261, 12.857], [5.518, 10.246, 5.804], [4.395, 5.086, 23.491], [0.461, 4.847, 19.939], [6.879, 10.334, 21.723], [8.354, 3.335, 23.11], [4.986, 6.872, 19.298], [6.445, 7.204, 17.978], [7.499, 1.763, 16.021], [1.629, 3.331, 21.724], [4.397, 8.583, 23.487], [6.876, 3.336, 21.727], [9.602, 3.343, 21.523], [4.397, 1.584, 23.488], [6.894, 3.868, 14.195], [5.764, 5.086, 22.018], [4.355, 10.337, 21.53], [0.458, 1.833, 19.798], [4.07, 8.527, 18.036], [1.63, 6.831, 21.726], [1.955, 1.579, 23.538], [9.649, 1.587, 23.476], [6.532, 6.728, 15.493], [0.516, 5.082, 22.009], [5.637, 9.661, 15.067], [7.209, 8.586, 23.538], [1.954, 5.079, 23.539], [6.918, 4.399, 17.11], [9.334, 7.623, 17.635], [9.8, 10.494, 18.078], [10.355, 9.113, 16.493], [0.519, 8.581, 22.007], [4.351, 6.837, 21.532], [4.78, 2.984, 17.564], [0.476, 8.553, 19.946], [3.137, 0.416, 15.539], [4.68, 10.355, 19.322], [5.706, 5.014, 19.84], [2.465, 7.497, 17.075], [0.52, 1.581, 22.006], [7.21, 1.584, 23.537], [8.511, 9.797, 15.895], [4.388, 3.238, 14.871], [5.478, 8.307, 16.384], [6.231, 3.327, 18.826], [1.955, 8.583, 23.538], [7.956, 2.218, 18.831], [6.878, 6.834, 21.728], [1.632, 10.332, 21.721], [8.638, 3.495, 15.667], [0.992, 7.723, 15.674], [6.038, 10.385, 17.682], [9.648, 5.087, 23.483], [9.64, 3.389, 19.201], [9.65, 8.583, 23.478], [8.355, 6.833, 23.111], [4.35, 3.34, 21.532], [9.602, 6.836, 21.522], [7.208, 5.084, 23.541], [3.1, 3.33, 23.116], [8.356, 10.333, 23.108], [5.767, 1.584, 22.016], [9.605, 10.335, 21.522], [3.102, 10.331, 23.114], [5.604, 8.681, 20.002], [10.243, 6.707, 19.293], [1.525, 9.286, 17.624], [7.964, 6.194, 17.07], [3.101, 6.831, 23.116], [5.768, 8.585, 22.016], [0.975, 10.378, 19.25], [2.865, 0.577, 19.104], [9.893, 3.31, 17.264], [7.946, 0.532, 17.48], [4.616, 9.427, 12.759], [9.647, 2.571, 14.364], [1.286, 6.424, 18.185], [5.536, 1.622, 19.85], [1.932, 2.313, 14.18], [4.788, 5.023, 16.17], [3.958, 7.238, 15.677], [2.701, 3.476, 19.177], [5.112, 1.254, 15.778], [7.183, 6.019, 13.414], [2.465, 4.752, 15.44], [8.966, 0.595, 14.058], [3.831, 5.88, 18.007], [0.698, 6.045, 13.821], [1.968, 2.147, 11.375], [8.712, 5.319, 18.835], [2.123, 0.012, 13.086], [8.878, 5.51, 15.369]]}, "structure_after_r2SCAN": {"cell_angstrom": [10.5, 10.5, 29.0], "elements": "O Si O O Si Si O O O O O Si O Si O Si O O Si O O O O Si Si O Si O Si O Si O O O Si Si O O Si O O O Si O Si O Si Si Si O O O Si Si O O O Si O O O O O O O Si O O O O O O O O O Hf Hf O O O O O O O O Hf O O O O O O O Hf O O O O O O Hf Hf O O O O Hf O Hf Hf O O O Hf Hf O O O O Hf O O O Hf O Hf O O O Hf Hf Hf O Hf O Hf O Hf Hf Hf Hf O O Hf Ba O O O O Y O Ba Y Y O Y O Ba Ba O O O", "tags": "100000110010011000101101101111001010101110010001001100001110001000001010212211122222122112221212211112211111122111121221112122222222221111221111111111111111111111", "positions_angstrom": [[8.58, 9.164, 9.849], [5.124, 1.172, 6.481], [5.323, 3.706, 8.819], [8.865, 1.651, 6.184], [7.66, 2.62, 6.703], [10.136, 1.412, 7.154], [7.717, 2.104, 12.502], [3.804, 0.462, 10.67], [8.237, 4.099, 6.45], [4.528, 6.225, 8.825], [10.09, 10.164, 12.447], [8.641, 9.618, 8.311], [7.549, 8.554, 5.459], [2.908, 3.625, 14.423], [5.348, 3.436, 12.047], [0.167, 6.698, 8.845], [8.772, 8.165, 7.609], [3.753, 8.69, 9.286], [2.93, 10.039, 9.723], [9.89, 0.076, 8.033], [8.402, 4.24, 9.905], [3.55, 4.5, 10.404], [0.75, 8.021, 8.049], [7.428, 8.692, 10.904], [1.042, 9.518, 12.155], [2.434, 0.303, 8.345], [7.628, 1.194, 11.18], [7.223, 10.182, 11.627], [4.307, 4.686, 11.92], [5.086, 5.983, 12.412], [5.025, 7.752, 8.87], [9.002, 6.321, 5.641], [6.299, 1.668, 10.429], [10.246, 2.674, 8.183], [1.888, 0.712, 14.582], [6.013, 2.256, 9.016], [0.067, 3.762, 10.59], [3.163, 4.462, 7.422], [9.433, 2.973, 9.617], [9.039, 5.239, 12.376], [5.648, 1.343, 13.654], [3.552, 1.296, 6.101], [1.809, 5.321, 7.12], [1.465, 8.054, 12.547], [9.44, 5.14, 6.669], [1.423, 5.681, 8.672], [2.34, 0.419, 6.735], [9.491, 5.062, 10.882], [8.935, 7.883, 6.0], [7.305, 10.165, 7.586], [1.524, 9.815, 10.572], [0.473, 0.164, 15.163], [4.047, 4.688, 8.814], [1.264, 8.144, 6.5], [5.156, 1.198, 8.119], [0.493, 4.634, 6.399], [6.158, 8.151, 9.99], [6.287, 2.725, 13.185], [8.963, 1.559, 10.3], [9.471, 5.82, 8.146], [0.996, 1.225, 6.329], [10.416, 8.448, 5.596], [7.611, 7.708, 12.119], [2.024, 6.709, 6.253], [6.22, 2.295, 5.991], [6.49, 9.203, 6.538], [7.465, 2.416, 8.307], [5.609, 8.139, 7.394], [10.152, 6.507, 10.379], [2.268, 9.375, 6.212], [2.981, 4.273, 12.861], [5.518, 10.246, 5.804], [4.398, 5.057, 23.492], [0.488, 4.815, 19.934], [6.883, 10.306, 21.724], [8.358, 3.306, 23.111], [5.004, 6.844, 19.3], [6.465, 7.159, 17.983], [7.518, 1.735, 16.013], [1.633, 3.303, 21.725], [4.4, 8.555, 23.488], [6.88, 3.307, 21.728], [9.605, 3.314, 21.524], [4.401, 1.556, 23.489], [6.892, 3.863, 14.185], [5.768, 5.057, 22.019], [4.358, 10.308, 21.532], [0.478, 1.808, 19.794], [4.097, 8.506, 18.038], [1.633, 6.802, 21.728], [1.958, 1.551, 23.539], [9.653, 1.558, 23.477], [6.59, 6.745, 15.489], [0.519, 5.053, 22.01], [5.655, 9.646, 15.062], [7.212, 8.557, 23.54], [1.957, 5.05, 23.54], [6.956, 4.374, 17.096], [9.368, 7.6, 17.627], [9.821, 10.477, 18.081], [10.386, 9.1, 16.505], [0.522, 8.552, 22.008], [4.354, 6.808, 21.533], [4.819, 2.964, 17.55], [0.499, 8.52, 19.947], [3.147, 0.417, 15.49], [4.702, 10.327, 19.331], [5.72, 4.982, 19.832], [2.498, 7.475, 17.066], [0.523, 1.552, 22.007], [7.213, 1.555, 23.538], [8.524, 9.772, 15.912], [4.392, 3.228, 14.873], [5.522, 8.299, 16.396], [6.257, 3.302, 18.824], [1.958, 8.554, 23.539], [7.977, 2.198, 18.832], [6.882, 6.806, 21.729], [1.635, 10.303, 21.722], [8.661, 3.47, 15.678], [1.028, 7.724, 15.662], [6.066, 10.363, 17.68], [9.651, 5.058, 23.484], [9.679, 3.36, 19.199], [9.653, 8.554, 23.48], [8.359, 6.804, 23.112], [4.353, 3.311, 21.534], [9.606, 6.807, 21.523], [7.211, 5.056, 23.542], [3.103, 3.302, 23.118], [8.359, 10.304, 23.109], [5.77, 1.555, 22.017], [9.609, 10.306, 21.523], [3.105, 10.302, 23.115], [5.616, 8.65, 20.002], [10.278, 6.679, 19.286], [1.55, 9.258, 17.632], [7.998, 6.175, 17.072], [3.105, 6.802, 23.118], [5.771, 8.556, 22.017], [0.991, 10.348, 19.261], [2.885, 0.536, 19.12], [9.911, 3.242, 17.256], [7.974, 0.516, 17.485], [4.542, 9.364, 12.825], [9.634, 2.541, 14.351], [1.31, 6.409, 18.171], [5.55, 1.6, 19.844], [1.927, 2.339, 14.181], [4.825, 5.002, 16.185], [4.009, 7.233, 15.676], [2.75, 3.418, 19.221], [5.129, 1.239, 15.774], [7.23, 6.007, 13.442], [2.484, 4.777, 15.433], [8.954, 0.571, 14.082], [3.852, 5.86, 17.994], [0.734, 6.066, 13.82], [2.052, 2.172, 11.376], [8.75, 5.288, 18.821], [2.077, 0.063, 13.059], [8.901, 5.482, 15.359]]}, "run_times": ["melt and quench of 2 cells with the learned potential PET-MAD, 64 runs (162 atoms): 2,029 to 4,530 s each on 4 vCPUs (AMD EPYC, Intel Xeon).", "r²SCAN relaxation, 128 runs (162 atoms): 105 to 1,453 s each on 16 vCPUs (AMD EPYC, Intel Xeon).", "HSE06 single point, 4 runs (162 atoms): 361 to 460 s each on 16 vCPUs (AMD EPYC)."]}